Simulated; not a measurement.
{"formula": "Cu2ZnSiTe4", "space_group": "I-42m", "property": "point defect", "of": {"defect": "Tb on Cu's site"}, "method": {"name": "r²SCAN+rVV10 supercell at one k-point, searched from several starting structures in PBEsol, corrected for its size, and set against HSE06's band edges, with the energies of the states that are stable or nearly so from a larger supercell of 128 atoms, with the 4f electrons of Tb held in the core, as many as Tb³⁺ has", "program": "VASP 6.6.1, with our DFT code for the band edges and the permittivity, and pydefect 0.10.1 for the correction", "known_error": "This sort of defect wasn't checked systematically, but donors' levels deeper than 0.1 eV were 0.4 eV from measured ones on average, and anion vacancies' 0.6 eV; any level at which the 4f shell of Tb gains or loses an electron is missing, and so is any charge that needs one; formation energies were 0.5 eV off for Schottky and Frenkel pairs, nearly all in halides, and a like calculation of neutral oxygen vacancies was 0.8 eV off; those tests had no larger supercell."}, "notes": ["Charges from +2 to 0 were calculated, in a supercell of 48 atoms whose images lie 11.1 Å apart. There, at one mean-value k-point, away from Γ, VASP relaxed ten defect structures with PBEsol, and then, with r²SCAN+rVV10, the best at each charge that the defect held. A relaxation stops, often at its first step in the second functional, once it is predicted to gain under 4 meV more in the first or 8 meV in the second, and that gain is counted. One that runs out of steps may have up to 50 meV left. The size correction (after Kumagai and Oba) uses a static permittivity of 12.6 to 12.7 by axis.", "The remaining notes are on the crystal's structure and ground state.", "r²SCAN+rVV10 puts Cu's and Ag's filled d levels too high, so such a compound's gap is typically 0.6 to 1.1 eV too narrow, and can close.", "With spin–orbit coupling a gap in r²SCAN+rVV10 is usually too narrow, so it needn't be nearer the real one than the gap without."], "caution": "Some of these results are doubtful; see the notes after them.", "structure": {"cell": {"a": 5.947, "c": 11.842}, "sites": [["Cu", "4d", 0, 0.5, 0.25], ["Zn", "2a", 0, 0, 0], ["Si", "2b", 0, 0, 0.5], ["Te", "8i", 0.2422, 0.2422, 0.3703]], "relaxed_in": "r²SCAN+rVV10", "starting_structure": "a calculated one from the Materials Project"}, "values": {"host_band_gap_eV": 1.03, "stable_charges": [2, 1, 0], "further_charges_may_be_stable": true, "transition_levels": [{"charges": "+2/+1", "above_valence_band_eV": 0.46, "below_conduction_band_eV": 0.57}, {"charges": "+1/0", "above_valence_band_eV": 0.56, "below_conduction_band_eV": 0.47}], "formation_energy_with_fermi_level_at_valence_band_top_eV": {"+2": 2.04, "+1": 2.5, "0": 3.06}, "formation_energy_with_fermi_level_in_mid_gap_eV": 3.02, "growth_for_these_energies": {"favours_the_defect": "most", "chemical_potentials_from_elements_at_0_K_eV": {"Tb": -4.01, "Cu": -0.1}, "in_equilibrium_with": ["the phases into which the crystal would decompose, in its place", "solid Cu₄Si from our own calculations", "solid Si₂Te₃ from our own calculations", "solid ZnTe from the Materials Project", "solid Tb₅Te₉ from the Materials Project"]}, "unpaired_electrons_outside_4f_shells": {"+2": 0, "+1": 1, "0": 0}}, "ground_state": {"method": "r²SCAN+rVV10", "program": "our DFT code", "energy_above_hull_meV_per_atom": 11, "magnetic_order": "none"}, "notes_on_the_results": {"notes": ["Aligned by the mean electrostatic potential, HSE06's valence-band top lies 0.42 eV below r²SCAN+rVV10's, and its conduction-band bottom 0.11 eV above r²SCAN+rVV10's, whose gap is 0.50 eV with the supercell's settings. These values leave out spin–orbit coupling, which narrows the ground state's gap by 0.17 eV. Unless it is said below, a deep level stays put while those edges move, so its depth changes by that edge's shift.", "With r²SCAN+rVV10, VASP also relaxed the states that are stable or nearly so in a larger supercell, of 128 atoms whose images lie 16.8 Å apart, and corrected them likewise. That changed their energies by +0.06 eV at +2, +0.08 eV at +1 and 0.00 eV at 0. The results include those changes, while the structures, the relaxation that follows a capture and any other state's energy are the first cell's. Counting from the valence-band top, the first cell alone gave (+2/+1) at 0.44 eV; (+1/0) at 0.64 eV.", "At a charge of +2, it has 1 Cu at 2.85 Å, 6 Te at 2.94 to 3.28 Å, 1 Zn at 2.99 Å and 1 Si at 3.08 Å, where Cu had 4 Te at 2.54 Å (of which 1 Te is now 4.45 Å away), and lies 2.2 Å off the site. At a charge of +1, with one unpaired electron and 35% of the atoms' spin on one Tb, it has 1 Si at 2.77 Å, 1 Cu at 2.84 Å, 1 Zn at 2.95 Å and 6 Te at 2.97 to 3.24 Å, where Cu had 4 Te at 2.54 Å (of which 1 Te is now 4.61 Å away), and lies 2.3 Å off the site. At a charge of 0, it has 1 Si at 2.62 Å, 1 Cu at 2.88 Å, 1 Zn at 2.95 Å and 6 Te at 3.01 to 3.19 Å, where Cu had 4 Te at 2.54 Å (of which 1 Te is now 4.93 Å away), and lies 2.6 Å off the site.", "These energies put the crystal 11 meV per atom above its competing phases of other formulas, which is within the functional's error, so it is taken as level with them, which narrows the chemical potentials' range or fixes them.", "At a charge of 0 the defect can capture a hole from the valence-band top, which frees 0.56 eV. Its luminescence isn't settled, since with the atoms held the charge of +1 didn't stay on the defect, so these numbers are only for information. The atoms then move, by 7.7 amu^½ Å in mass-weighted distance, and give 0.27 eV to phonons, so the emission peaks at 0.29 eV. By the forces that set off that motion, the phonons' mean energy is 18 meV, and so the Huang–Rhys factor is 15. That makes the band 0.16 eV wide at half its height in the cold, and 0.28 eV at 300 K. The two states' parabolas cross 0.08 eV up, which is the classical barrier to capture without light. Any error in HSE06's gap passes into these energies.", "The 4f electrons of Tb are held in the core, so any band edge, level or trapping that they would bring is left out. No run was made at a negative charge, since the search stops where PBEsol shows no level of the defect's own for more electrons, so such a state isn't ruled out.", "The charge +1 is stable by only 0.05 eV, which is within this method's error, so it may not be stable at all. At a charge of +2, +1 and 0 it has moved so far that it is really an interstitial beside a vacancy. Only the nearest neighbours are listed, so longer bonds may be left out."]}, "run_times": {"this_property": ["Our DFT code, r²SCAN single point, 2 runs (8 atoms): 11 s (200 k-points) and 14 s (75 k-points) on 4 vCPUs (Intel Xeon).", "Our DFT code, r²SCAN single point with band energies, 3 runs (8 atoms): from 9 s (5×5×5 k-mesh, bands at 4 k-points) to 24 s (147 k-points, bands at 70 k-points) on 4 vCPUs (Intel Xeon 6975P-C), summing to 44 s.", "Our DFT code, HSE06 single point with band energies (8 atoms, 75 k-points, bands at 3 k-points): 61 s on 16 vCPUs (AMD EPYC).", "Our DFT code, r²SCAN DFPT Γ-point phonons, permittivity and Born charges with their ground state (8 atoms, 200 k-points, further k-points of its own for the field's response): 5.5 min on 4 vCPUs (Intel Xeon Platinum 8488C).", "pydefect, finite-size charge corrections, 11 runs: 2 to 3 s each on 4 vCPUs, summing to 24 s.", "Its runs, timed or not, include those on the perfect crystal, and any on an element, but not those behind its hull of competing phases."]}}